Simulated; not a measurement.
{"formula": "Pd2PtGe2", "space_group": "Cmc2_1", "property": "optical response and colour of a metal", "method": {"name": "r²SCAN", "program": "dft", "known_error": "In our tests on 21 metals, its reflectance near 633 nm missed the measured one by 4 percentage points in the median, but by 19 to 28 in copper, TiN and AuAl₂, and in an earlier test by 38 in VN."}, "notes": ["The spectrum is that of independent particles, without local fields or spin–orbit coupling. The free electrons' damping isn't calculated, but taken as 0.1 eV. The transitions between bands are smeared by 0.1 eV, and their lifetimes, which would smooth peaks and dips, are left out.", "A reflectance is a flat surface's at normal incidence, and the colour is that of its mirror reflection in daylight. They and ε are means over polarisations. The film is free-standing and has that mean ε, and the sunlight is AM1.5G. The sphere is far smaller than the wavelength, and a value for a range is a mean over photon energy.", "The lowest plasmon is taken as the first energy at which ε₁ rises through zero with an ε₂ under 2, or under 5 if that zero is sharp. The strongest peak of energy loss can lie far higher. Over 8 eV ε₁ often grazes zero, so the plasmon can be many eV wide, and another zero could have counted. Its energy hasn't been tested against measurement."], "values": {"unscreened_plasma_energy_of_free_electrons_eV": 4.08, "least_unscreened_plasma_energy_over_polarisations_eV": 2.83, "polarisation_of_plasmon_and_onset": "along a", "lowest_plasmon_eV": 17.37, "interband_onset_eV": null, "reflectance_percent": {"450 nm": 48, "550 nm": 55, "633 nm": 58, "650 nm": 59}, "permittivity_at_633_nm": {"ε1": -3.6, "ε2": 20}, "interband_ε2": {"0.5 eV": 63, "0.75 eV": 51, "1 eV": 42, "1.25 eV": 35, "1.5 eV": 26, "2 eV": 19, "3 eV": 12, "5 eV": 8.4}, "plasmonic_quality_−ε1/ε2_at_633_nm": 0.18, "colour_CIELAB": {"L*": 79, "a*": 0, "b*": 7, "C*": 7}, "sunlight_absorbed_by_an_opaque_piece_percent": 40, "daylight_through_a_10_nm_film_percent": 25, "width_of_hyperbolic_range_eV": 0.0, "absorption_of_a_small_sphere_in_water_um2_per_um3": {"400 to 700 nm": 18, "700 to 1350 nm": 4.7}, "mean_interband_ε2_from_800_to_2500_nm": 42}, "structure": {"cell": {"a": 3.773, "b": 13.887, "c": 6.098}, "sites": [["Pd", "4a", 0, 0.0362, 0], ["Pd", "4a", 0, 0.1581, 0.3664], ["Pt", "4a", 0, 0.353, 0.2277], ["Ge", "4a", 0, 0.2161, 0.9531], ["Ge", "4a", 0, 0.4596, 0.7879]], "relaxed_in": "r²SCAN", "starting_structure": "a calculated one from the Alexandria database"}, "ground_state": {"method": "r²SCAN", "program": "dft", "energy_above_hull_meV_per_atom": 94, "magnetic_order": "none"}, "notes_on_the_results": {"notes": ["The free electrons' plasma energy is 4.08 eV (4.9 along a, 2.8 along b and 4.3 along c). The plasmon is given for light polarised along a, where the crystal conducts best. That polarisation's ε₁ first rises through zero at 3.99 eV, but with an ε₂ of 7.8 that is too damped to count as a plasmon. The lowest zero that is sharp, or has little loss, is the plasmon at 17.37 eV.", "Up to 8 eV, the mean ε₂ of the transitions between bands has a local peak of 64 at 0.6 eV. For light polarised along a, the ε₂ of the transitions between bands is already over 1 at 0.3 eV, the lowest energy that is looked at, so no onset is given. A clear window, in which it stays under 1 just above the plasmon, is looked for only where the plasmon lies under 5 eV.", "At 633 nm, by axis, ε is −6.9 + 21i along a, 1.9 + 23i along b and −5.7 + 17i along c. Depending on the polarisation, it reflects 62% along a, 55% along b and 58% along c, a contrast of 7 points.", "The absorption of a small sphere of it in water has no strong, clear peak between 0.5 and 5 eV, but rises to 48 μm² per μm³ by 5 eV. The sphere's plasmon needs ε₁ near −3.5 and a small ε₂.", "From 0.3 eV, the lowest energy that is looked at, to 1.53 eV, ε₁ is negative for one polarisation and positive for another, and that is the widest of several such stretches. But to count as hyperbolic it has to be larger in size than ε₂ in both, and no such range is 0.05 eV wide. Within that stretch it comes nearest at 0.41 eV, where ε is −78 + 95i along a, 29 + 69i along b and −31 + 70i along c."]}, "run_times": {"this_property": ["r²SCAN single point with independent-particle optics (10 atoms, 384 k-points, 163 bands, k·p interpolation between the k-points): 2.3 min on 4 vCPUs (AMD EPYC)."]}}